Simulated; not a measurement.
{"formula": "Gd2YN3", "space_group": "P-3m1", "property": "magnetic ground state among collinear orders", "method": {"name": "r²SCAN", "program": "dft", "known_error": "On compounds whose moments are Gd's in our tests, it told rightly whether a magnet has a net moment or is an antiferromagnet in 74 of 88, and gave a net moment to 14 of the 68 antiferromagnets. Its competing phases and elements may have used any of our builds. Put on one zero, their energies agreed within 0.13 meV per atom in nine of ten, but about one magnetic run in fifty ended in another state."}, "notes": ["The moments are spins alone, and a site's is that within a sphere whose radius is about 0.4 of its atom's shortest bond.", "A label such as N1 counts that element's sites, in the structure's order.", "r²SCAN can choose the wrong magnetic order in a metal."], "caution": "Some of these results are doubtful; see the notes after them.", "values": {"magnetic_order": "ferromagnetic", "kind_of_order_is_decided_in_this_method": false, "net_moment_μB_per_formula_unit": 14.0, "magnetisation_T": 1.8, "site_moments_μB": {"Gd": 6.92, "N1": -0.13, "N2": -0.07}, "list_of_orders": [{"order": "parallel spins", "energy_meV_per_magnetic_atom": 0}, {"order": "spins opposed in none of the Gd–Gd pairs at 3.50 Å, none at 3.52 Å, none at 4.96 Å and all at 6.04 Å", "energy_meV_per_magnetic_atom": 0.9}, {"order": "spins opposed in none of the Gd–Gd pairs at 3.50 Å, all at 3.52 Å, all at 4.96 Å and none at 6.04 Å", "energy_meV_per_magnetic_atom": 4.6}, {"order": "spins opposed in none of the Gd–Gd pairs at 3.50 Å, all at 3.52 Å, all at 4.96 Å and all at 6.04 Å", "energy_meV_per_magnetic_atom": 4.8}]}, "structure": {"cell": {"a": 3.499, "c": 8.574}, "sites": [["Gd", "2d", "1/3", "2/3", 0.3319], ["Y", "1a", 0, 0, 0], ["N", "1b", 0, 0, 0.5], ["N", "2d", "1/3", "2/3", 0.8361]], "relaxed_in": "r²SCAN", "starting_structure": "a calculated one from the Open Quantum Materials Database"}, "ground_state": {"method": "r²SCAN", "program": "dft", "energy_above_hull_meV_per_atom": 3}, "notes_on_the_results": {"notes": ["By their coarse meshes of k-points, the list's energies can be several meV off.", "The magnetic order is undecided, since the lowest states are too close to rank with confidence. One of them has opposed spins and no net moment, and the values are for another. The pairs that N bridges at over 140° are Gd–N–Gd at 4.96 Å (180°).", "This is the lowest state found from nine collinear starts. The list's distances and energies, per Gd, are from rougher runs with fewer k-points, on the structure relaxed from parallel spins. With the full k-points, and relaxed only where that promised a gain, the best other state lies 0.7 meV per Gd higher. The gap depends on the order: in r²SCAN and on the same k-points, another state, with opposed spins and no net moment, has a gap of 0.27 eV. The list leaves out further states, from +7.3 up.", "It is a half-metal, with its gap in the minority spin.", "The ground state's bands, in r²SCAN, touch or overlap only slightly, and that functional can close a real gap."]}}